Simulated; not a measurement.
{"formula": "CdSiN2", "space_group": "Pna2_1", "property": "surface energy and band edges", "of": {"face": "(0 1 0)", "termination": "N, with CdSi at 0.30 Å beneath it as cut"}, "method": {"name": "r²SCAN on a slab, with HSE06 for the band edges that are marked so", "program": "dft", "known_error": "In our tests on ten faces, ionisation energies were on average 0.4 eV off in HSE06 and 0.8 in r²SCAN, and up to 1.1 and 1.7 too low (MgO), and seven faces' affinities 0.3 and 0.4 eV off on average, and up to 0.9 and 1.2; the surface energy is untested."}, "notes": ["The band edges are the crystal's own, and leave out the face's states in the gap.", "The cut breaks 7.1 Cd–N (2.26 Å) and 7.1 Si–N (1.75 Å) bonds per nm², for the two new faces together.", "The slab is bare and stoichiometric. A learned potential (PET-OMat) chose its cut and starting positions, from which r²SCAN relaxed it, with its middle held. A reconstruction may have been missed.", "The remaining notes are on the crystal's structure and ground state.", "The gap in r²SCAN is typically 20 to 30% too narrow, by our tests."], "caution": "The crystal's structure or ground state is in some doubt; see the notes after the results.", "values": {"surface_energy_J_per_m2": 1.92, "ionisation_energy_eV": 5.76, "electron_affinity_eV": 3.78, "ionisation_energy_hse06_eV": 6.22, "electron_affinity_hse06_eV": 3.41, "gap_at_face_eV": 1.88, "empty_surface_states_below_conduction_bottom_eV": 0.1, "tensile_surface_stress_averaged_over_directions_N_per_m": -0.1, "outer_atoms_move_out_from_slab_middle_A": {"N": 0.03}}, "structure": {"cell": {"a": 5.379, "b": 6.714, "c": 5.25}, "sites": [["Cd", "4a", 0.0756, 0.1241, 0], ["Si", "4a", 0.0628, 0.6248, 0.0036], ["N", "4a", 0.0375, 0.5801, 0.3303], ["N", "4a", 0.1244, 0.1696, 0.4274]], "relaxed_in": "r²SCAN", "starting_structure": "a calculated one from the Alexandria database", "slab": {"atoms": 48, "thickness_A": 20.1, "surface_cell": {"a": 5.25, "b": 5.38, "gamma": 90.0}}}, "ground_state": {"method": "r²SCAN", "program": "dft", "energy_above_hull_meV_per_atom": 17, "magnetic_order": "none"}, "notes_on_the_results": {"notes": ["The remaining notes are on the crystal's structure and ground state.", "Learned potentials relaxed some other structures of this formula and put them higher, and DFT didn't calculate them, so one may still be lower."]}, "run_times": {"this_property": ["The learned potential PET-OMat, first guess at the structure, which DFT may not use (16 atoms): 15 s on 4 vCPUs (Intel Xeon).", "The learned potential PET-OMat, screening and relaxations of candidate slabs, 3 runs (at most 128 atoms): from 83 s (1 face) to 13 min (13 faces) on 16 vCPUs, summing to 17 min.", "r²SCAN relaxation in a fixed cell (32 atoms, 12 k-points, cell with vacuum, 5 steps): 34 s on 4 vCPUs (AMD EPYC 9R45).", "r²SCAN single point, 4 runs: from 13 s (16 atoms, 60 k-points) to 2.8 min (16 atoms, 1,232 k-points) on 4 vCPUs (Intel Xeon), summing to 3.7 min.", "r²SCAN relaxation in a fixed cell, 5 runs (cell with vacuum): from 12 s (32 atoms, 12 k-points, 5 steps) to 42 s (80 atoms, 8 k-points, 7 steps) on 16 vCPUs (AMD EPYC), summing to 1.9 min.", "r²SCAN single point, 8 runs: from 18 s (32 atoms, 9 k-points, cell with vacuum) to 3.6 min (80 atoms, 12 k-points, cell with vacuum) on 4 vCPUs, summing to 7.6 min.", "r²SCAN single point, 6 runs: from 13 s (48 atoms, 12 k-points, cell with vacuum) to 11 min (160 atoms, 42 k-points, cell with vacuum) on 16 vCPUs (AMD EPYC), summing to 15 min.", "r²SCAN single point (80 atoms, 77 k-points, cell with vacuum): 10 s on one H100 GPU.", "r²SCAN single point with band energies, 3 runs (cell with vacuum): from 45 s (48 atoms, 12 k-points, bands at 29 k-points) to 1.9 min (80 atoms, 12 k-points, bands at 22 k-points) on 16 vCPUs (AMD EPYC), summing to 3.5 min.", "r²SCAN single point with band energies, 2 runs (16 atoms, bands at 1 k-point): 6 s (54 k-points) and 6 s (32 k-points) on 4 vCPUs.", "HSE06 single point with band energies (16 atoms, 54 k-points, bands at 1 k-point): 28 s on 16 vCPUs (AMD EPYC).", "HSE06 single point, 3 runs (cell with vacuum): from 30 s (32 atoms, 6 k-points) to 67 s (48 atoms, 6 k-points) on 16 vCPUs (AMD EPYC), summing to 2.1 min.", "Together these used 11 vCPU-hours and 10 s of an H100.", "These runs were for 5 cuts of its faces together."]}}